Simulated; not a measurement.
{"formula": "CaMnCoSi2", "space_group": "I-4m2", "property": "optical response and colour of a metal", "method": {"name": "r²SCAN", "program": "dft", "known_error": "In our tests on 21 metals, its reflectance near 633 nm missed the measured one by 4 percentage points in the median, but by 19 to 28 in copper, TiN and AuAl₂, and in an earlier test by 38 in VN."}, "notes": ["The spectrum is that of independent particles, without local fields or spin–orbit coupling. The free electrons' damping isn't calculated, but taken as 0.1 eV. The transitions between bands are smeared by 0.1 eV, and their lifetimes, which would smooth peaks and dips, are left out.", "A reflectance is a flat surface's at normal incidence, and the colour is that of its mirror reflection in daylight. They and ε are means over polarisations. The film is free-standing and has that mean ε, and the sunlight is AM1.5G. The sphere is far smaller than the wavelength, and a value for a range is a mean over photon energy.", "These are the figures of the magnetic order that is given, and can change much with that order. The plasma energy and colour can be far off if the moments are false.", "The lowest plasmon is taken as the first energy at which ε₁ rises through zero with an ε₂ under 2, or under 5 if that zero is sharp. The strongest peak of energy loss can lie far higher. Over 8 eV ε₁ often grazes zero, so the plasmon can be many eV wide, and another zero could have counted. Its energy hasn't been tested against measurement.", "The remaining notes are on the crystal's structure and ground state.", "r²SCAN puts the magnetic metals Cr, Fe and Co too low in energy beside many of their compounds, so one that has been made can seem unstable, most of all where that element is among its competing phases.", "r²SCAN can give a metal moments that are too large, or that the real one lacks, and can choose the wrong order."], "structure": {"cell": {"a": 3.949, "c": 10.146}, "sites": [["Ca", "2a", 0, 0, 0], ["Mn", "2c", 0, 0.5, 0.25], ["Co", "2d", 0, 0.5, 0.75], ["Si", "4e", 0, 0, 0.3757]], "relaxed_in": "r²SCAN", "starting_structure": "a calculated one from the Alexandria database"}, "values": {"unscreened_plasma_energy_of_free_electrons_eV": 3.29, "least_unscreened_plasma_energy_over_polarisations_eV": 3.21, "polarisation_of_plasmon_and_onset": "none, as they are those of the mean ε", "lowest_plasmon_eV": 16.74, "interband_onset_eV": null, "reflectance_percent": {"450 nm": 43, "550 nm": 50, "633 nm": 47, "650 nm": 46}, "permittivity_at_633_nm": {"ε1": 5.3, "ε2": 16}, "interband_ε2": {"0.5 eV": 21, "0.75 eV": 19, "1 eV": 21, "1.25 eV": 24, "1.5 eV": 20, "2 eV": 17, "3 eV": 13, "5 eV": 6.4}, "colour_CIELAB": {"L*": 75, "a*": -2, "b*": 5, "C*": 5}, "sunlight_absorbed_by_an_opaque_piece_percent": 50, "daylight_through_a_10_nm_film_percent": 28, "width_of_hyperbolic_range_eV": 0.0, "absorption_of_a_small_sphere_in_water_um2_per_um3": {"400 to 700 nm": 16, "700 to 1350 nm": 5.7}, "mean_interband_ε2_from_800_to_2500_nm": 21}, "ground_state": {"method": "r²SCAN", "program": "dft", "energy_above_hull_meV_per_atom": 45, "magnetic_order": "ferrimagnetic"}, "notes_on_the_results": {"notes": ["The free electrons' plasma energy is 3.29 eV (3.2 across c and 3.4 along c). The mean ε₁ first rises through zero at 0.65 eV, but with an ε₂ of 23 that is too damped to count as a plasmon. The lowest zero that is sharp, or has little loss, is the plasmon at 16.74 eV.", "Up to 8 eV, the mean ε₂ of the transitions between bands has a local peak of 24 at 1.3 eV. It is already over 1 at 0.3 eV, the lowest energy that is looked at, so no onset is given. A clear window, in which it stays under 1 just above the plasmon, is looked for only where the plasmon lies under 5 eV.", "At 633 nm, depending on the polarisation, it reflects 49% across c and 43% along c, a contrast of 6 points.", "The absorption of a small sphere of it in water has no strong, clear peak between 0.5 and 5 eV, but rises to 61 μm² per μm³ by 5 eV. The sphere's plasmon needs ε₁ near −3.5 and a small ε₂.", "From 4.35 eV to 5.55 eV, ε₁ is negative for one polarisation and positive for another, and that is the widest of several such stretches. But to count as hyperbolic it has to be larger in size than ε₂ in both, and no such range is 0.05 eV wide. Within that stretch it comes nearest at 5.10 eV, where ε is 1.2 + 6.1i across c and −1.3 + 6.6i along c."]}, "run_times": {"this_property": ["r²SCAN single point with independent-particle optics (5 atoms, 1,568 k-points, 784-point k-mesh for the optics, 67 bands, k·p interpolation between the k-points, spin-polarised): 2.2 min on 4 vCPUs (AMD EPYC)."]}}